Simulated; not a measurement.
{"formula": "Tl2Nb3Br9", "space_group": "C2/m", "property": "spin–orbit splittings at the band edges", "method": {"name": "r²SCAN with spin–orbit coupling", "program": "dft", "known_error": "In our tests on 11 semiconductors with no atom heavier than tellurium, r²SCAN's split-off energies were typically 5% under the measured ones (in Carrier and Wei, arXiv:cond-mat/0403409), while its gaps are usually too narrow, and its spin splittings have had only one test against measurement (Sakano et al., arXiv:1205.3005)."}, "notes": ["The bands, and so the gap, were made self-consistent with spin–orbit coupling, with no atom moved.", "The crystal has an inversion, which with time reversal keeps every level twofold, so no band's spins are split.", "Coordinates of k are in the reciprocal axes of the conventional cell."], "caution": "The crystal's structure or ground state is in some doubt; see the notes after the results.", "structure": {"cell": {"a": 11.175, "b": 16.192, "c": 10, "beta": 117.56}, "sites": [["Tl", "8j", 0.097, 0.1541, 0.3353], ["Nb", "4i", 0.3978, 0, 0.1311], ["Nb", "8j", 0.1304, 0.4092, 0.1392], ["Br", "4g", 0, 0.2767, 0], ["Br", "4i", 0.1752, 0, 0.6578], ["Br", "4i", 0.258, 0, 0.3016], ["Br", "8j", 0.0356, 0.3881, 0.3299], ["Br", "8j", 0.1936, 0.2161, 0.6736], ["Br", "8j", 0.2167, 0.1126, 0.9906]], "relaxed_in": "r²SCAN+rVV10", "starting_structure": "a measured one from the Crystallography Open Database"}, "values": {"r²SCAN_gap_without_the_coupling_eV": 1.08, "r²SCAN_gap_with_the_coupling_eV": 1.07, "valence_top_at": "Γ", "conduction_bottom_at": "near k = (0.17, 1, 0.21)", "valence_spin_splitting_meV": 0, "valence_spin_splitting_coefficient_α_eV_Å": 0, "conduction_spin_splitting_meV": 0, "conduction_spin_splitting_coefficient_α_eV_Å": 0}, "ground_state": {"method": "r²SCAN+rVV10", "program": "dft", "energy_above_hull_meV_per_atom": 0, "magnetic_order": "none"}, "notes_on_the_results": {"notes": ["Without the coupling, neither edge is a threefold level that lies clear of the other bands, so no split-off energy is given.", "The remaining notes are on the crystal's structure and ground state.", "At its size, the gap in r²SCAN+rVV10 is typically 20 to 40% too narrow, by our tests, and can be under half the real one."]}, "run_times": {"this_property": ["r²SCAN single point (28 atoms, 18 k-points): 22 s on 4 vCPUs (AMD EPYC).", "r²SCAN single point (28 atoms, 45 k-points): 13 s on 16 vCPUs (AMD EPYC).", "r²SCAN single point with band energies, 2 runs (28 atoms, 18 k-points): 23 s (bands at 37 k-points) and 27 s (bands at 55 k-points) on 16 vCPUs (AMD EPYC).", "r²SCAN+SOC single point with band energies (28 atoms, 18 k-points, with a search for the band edges over many further k-points): 45 s on 16 vCPUs (AMD EPYC).", "Together these used 30 vCPU-minutes."]}}